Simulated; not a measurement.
{"formula": "Rb2CdP2Se6", "space_group": "P2_1/c", "property": "spin–orbit splittings at the band edges", "method": {"name": "r²SCAN with spin–orbit coupling", "program": "dft", "known_error": "In our tests on 11 semiconductors with no atom heavier than tellurium, r²SCAN's split-off energies were typically 5% under the measured ones (in Carrier and Wei, arXiv:cond-mat/0403409), while its gaps are usually too narrow, and its spin splittings have had only one test against measurement (Sakano et al., arXiv:1205.3005)."}, "notes": ["The bands, and so the gap, were made self-consistent with spin–orbit coupling, with no atom moved.", "The crystal has an inversion, which with time reversal keeps every level twofold, so no band's spins are split.", "Coordinates of k are in the reciprocal axes of the conventional cell.", "The remaining notes are on the crystal's structure and ground state.", "The gap in r²SCAN+rVV10 is typically 20 to 30% too narrow, by our tests."], "values": {"r²SCAN_gap_without_the_coupling_eV": 2.26, "r²SCAN_gap_with_the_coupling_eV": 2.24, "valence_top_at": "Γ", "conduction_bottom_at": "near k = (0.2, 0, −0.59)", "valence_spin_splitting_meV": 0, "valence_spin_splitting_coefficient_α_eV_Å": 0, "conduction_spin_splitting_meV": 0, "conduction_spin_splitting_coefficient_α_eV_Å": 0}, "measured": ["Measured: band gap 2.58 eV (monoclinic)."], "structure": {"cell": {"a": 6.638, "b": 12.644, "c": 9.325, "beta": 125.24}, "sites": [["Rb", "4e", 0.2758, 0.1816, 0.5171], ["Cd", "2a", 0, 0, 0], ["P", "4e", 0.351, 0.5409, 0.3732], ["Se", "4e", 0.0446, 0.0713, 0.7331], ["Se", "4e", 0.2423, 0.6801, 0.4522], ["Se", "4e", 0.4707, 0.0729, 0.2587]], "relaxed_in": "r²SCAN+rVV10", "starting_structure": "a calculated one from the Materials Project"}, "ground_state": {"method": "r²SCAN+rVV10", "program": "dft", "energy_above_hull_meV_per_atom": 0, "magnetic_order": "none"}, "notes_on_the_results": {"notes": ["Without the coupling, neither edge is a threefold level that lies clear of the other bands, so no split-off energy is given."]}, "run_times": {"this_property": ["r²SCAN single point (22 atoms, 18 k-points): 28 s on 4 vCPUs (AMD EPYC).", "r²SCAN single point (22 atoms, 60 k-points): 17 s on 16 vCPUs (AMD EPYC).", "r²SCAN single point with band energies, 2 runs (22 atoms, 18 k-points): 14 s (bands at 25 k-points) and 18 s (bands at 58 k-points) on 16 vCPUs (AMD EPYC).", "r²SCAN+SOC single point with band energies (22 atoms, 18 k-points, with a search for the band edges over many further k-points): 38 s on 16 vCPUs (AMD EPYC).", "Together these used 25 vCPU-minutes."]}}